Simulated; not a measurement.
{"material": "amorphous SiO₂/largely crystalline HfO₂ with an oxide layer of P", "family": "dipole layers between amorphous silica and largely crystalline hafnia", "design": {"dopant": "P", "codopant": null, "share": 50}, "added_cations_1e14_per_cm2": {"P": 7.26}, "method": "Learned potentials made this structure. NEP89 quenched the two films, and PET-MAD relaxed them, and then, with every mass set to 25 u, melted the middle of the stack at 5000 K, held it at 3200 K for 4.5 ps, cooled it to 1400 K in 9 ps and then to 100 K, and relaxed it. r²SCAN at 500 eV (PAW, Γ point, dipole correction) then relaxed it for up to 12 steps, towards 0.12 eV/Å. Atoms tagged 0 stayed where the potentials put them, and those tagged 2 moved as one body. The undoped stacks' and crystalline oxides' values were calculated beforehand in the DFT code, with the same PAW files. A threshold shift is the vacuum step of a blank, which is the same stack with a layer of HfO₂, less this stack's. In trials with P alone, no chain of bonds joined the silica to the hafnia in 3 of 16 cells. The shift of such a cell is that of two separate faces with the oxide between them, and not of a bonded gate stack.", "check_against_measurements": "This method missed its check: for six elements, differences between mean shifts were 0.32 V off, where 0.25 was allowed and predicting no change gives 0.44. That supports a large change's direction, and not its size. The other quantities are unchecked. No measured shift was compared for P.", "limits": "There is no silicon channel, gate metal or fixed charge, and the layer was put at the interface by hand. The potentials have no explicit long-range electrostatics. PET-MAD's energies favour large dipoles more than r²SCAN's do, so it probably exaggerates differences between layers. The slab's free faces can set its gap. The melt's height is fixed by an assumed volume for each oxide, which the added thickness mostly repeats.", "note": "This is one small glass. Its step scatters from glass to glass by 0.6 to 1.2 V, depending on the layer, so only the mean of many is a prediction. A state's shares are as the DFT code divides it among the atoms, and another division would give other shares.", "zero_of_the_shifts": "The blank only adds HfO₂ to HfO₂, which should shift nothing, yet its vacuum step lies 0.26 ± 0.05 V from that of the stack with no layer, for an unknown cause. So the zero of these shifts is unsure by about that much, and those from the blank were mostly more negative than the measured ones.", "threshold_shift_of_all_cells_V": {"mean": -0.386, "standard_error": 0.126, "cells": 123, "mean_from_the_stack_with_no_layer": -0.117}, "r2SCAN": {"vacuum_step_hafnia_less_silica_eV": -1.895, "slab_gap_eV": 3.969, "highest_filled_state_shares": {"Si": 0.01, "O": 0.93, "Hf": 0.01, "P": 0.06}, "lowest_empty_state_shares": {"Si": 0.0, "O": 0.39, "Hf": 0.61, "P": 0.0}, "threshold_shift_V": 0.629, "largest_force_left_eV_per_angstrom": 0.085, "dopants": {"P": {"effective_coordination_number": 3.89, "oxygen_bond_angstrom": 1.536, "share_of_its_oxygens_on_Si": 0.03, "share_of_its_oxygens_on_Hf": 0.79}}, "Si_O_Si_bridges": 47, "oxygens_on_one_Si": 2, "O_O_bonds": 0}, "structure_from_the_learned_potentials": {"cell_angstrom": [10.5, 10.5, 31.0], "elements": "Si O Si O O O O O O Si O O Si O O O Si O O O Si O O O Si O O O O O Si O Si Si Si Si Si Si O O O O O Si Si O O O Si O O Si O Si Si O O Si O Si O O O O Si O O O O O Si O O O O Hf O O O O Hf O O Hf O Hf Hf O O O O O Hf O Hf O Hf O Hf Hf Hf O Hf O Hf O Hf O Hf O O Hf O O Hf O Hf O O O O O O Hf Hf Hf Hf O O O O Hf O O O O O O O O O Hf O O O O P P P P P P O O O O O O O O O O O O O O O O O P P O", "tags": "1101011001111011100000001111101011110001110010010010100110011011100100011222211212221212111121121112121222112221121122111211122112222222111122121111111111111111111111111111", "positions_angstrom": [[8.496, 2.922, 11.982], [8.134, 2.05, 13.315], [9.562, 9.841, 6.787], [10.181, 8.04, 12.042], [8.583, 8.67, 6.179], [10.071, 3.292, 11.995], [1.901, 1.891, 12.358], [3.155, 3.699, 8.342], [9.185, 4.072, 6.082], [3.268, 5.465, 11.758], [2.597, 0.338, 10.266], [0.349, 0.008, 11.573], [7.786, 8.342, 9.935], [2.905, 9.26, 8.075], [3.795, 8.542, 10.487], [5.725, 3.266, 10.275], [2.657, 9.324, 9.646], [1.441, 1.63, 7.778], [7.373, 2.01, 6.262], [2.531, 6.176, 7.792], [7.741, 3.559, 6.713], [5.068, 5.57, 8.072], [2.299, 7.861, 5.851], [6.284, 1.317, 8.533], [1.924, 0.392, 11.765], [1.291, 2.989, 10.068], [9.157, 9.219, 9.943], [4.727, 4.874, 12.2], [6.497, 0.07, 13.027], [8.574, 0.166, 7.804], [6.48, 9.106, 12.42], [7.752, 3.458, 8.369], [3.61, 8.406, 12.107], [6.941, 2.534, 9.458], [5.829, 3.746, 11.854], [6.619, 1.532, 13.669], [7.122, 0.737, 7.277], [2.515, 6.272, 6.174], [0.587, 4.054, 7.797], [2.685, 9.685, 12.596], [5.575, 2.506, 12.875], [3.375, 5.624, 10.157], [2.121, 0.061, 5.874], [1.067, 1.28, 6.209], [8.776, 7.267, 12.234], [4.037, 5.784, 5.697], [10.129, 0.573, 5.874], [1.236, 8.608, 9.993], [3.575, 5.255, 8.626], [0.416, 9.106, 7.299], [7.408, 4.171, 12.028], [7.108, 8.424, 6.878], [9.779, 7.346, 15.105], [5.492, 5.781, 6.511], [1.964, 9.177, 6.749], [6.664, 9.144, 10.789], [5.06, 8.446, 12.801], [1.657, 3.068, 8.514], [7.347, 8.009, 8.437], [1.165, 3.191, 11.668], [8.141, 6.966, 10.76], [6.373, 9.893, 6.718], [3.004, 6.928, 12.414], [2.024, 4.489, 12.116], [10.472, 9.102, 10.866], [0.985, 2.749, 5.5], [1.237, 5.369, 5.626], [8.05, 2.122, 10.6], [6.233, 7.219, 6.245], [6.572, 4.59, 6.185], [0.334, 4.105, 6.197], [7.708, 8.214, 12.996], [0.223, 8.536, 18.023], [2.32, 8.196, 23.68], [0.556, 3.263, 25.495], [4.068, 7.083, 23.966], [5.814, 5.676, 23.481], [0.548, 1.428, 21.858], [4.012, 1.636, 21.805], [7.573, 0.456, 25.432], [5.577, 5.427, 17.654], [4.064, 3.267, 25.493], [0.563, 0.454, 25.438], [4.062, 1.832, 23.968], [0.982, 9.38, 15.875], [0.568, 7.08, 23.973], [5.591, 10.463, 21.414], [7.56, 3.266, 25.491], [7.69, 5.169, 17.658], [5.812, 1.233, 19.871], [6.133, 3.668, 20.858], [8.796, 4.056, 21.015], [9.311, 4.416, 25.068], [5.725, 7.428, 16.968], [5.586, 5.594, 21.295], [2.307, 0.419, 23.483], [9.484, 0.211, 21.369], [0.834, 4.406, 20.735], [7.691, 2.557, 20.108], [2.31, 4.415, 25.068], [2.298, 0.339, 21.384], [5.812, 2.947, 23.673], [0.18, 7.727, 20.029], [4.061, 5.707, 25.434], [0.558, 1.829, 23.966], [4.075, 8.515, 25.495], [9.204, 8.909, 16.278], [6.34, 4.08, 16.04], [5.813, 4.417, 25.062], [7.568, 8.516, 25.493], [5.819, 8.199, 23.671], [5.783, 1.574, 17.115], [0.778, 7.058, 21.792], [9.311, 5.676, 23.487], [2.294, 5.735, 21.398], [3.746, 4.467, 20.844], [9.321, 9.668, 25.064], [9.322, 8.197, 23.68], [7.468, 2.093, 18.068], [7.522, 9.511, 22.064], [3.637, 1.36, 17.131], [0.573, 8.512, 25.5], [4.025, 6.774, 21.854], [4.454, 2.782, 20.06], [9.5, 1.926, 17.594], [7.564, 1.832, 23.962], [5.821, 9.665, 25.063], [5.792, 6.051, 19.452], [0.746, 9.619, 20.754], [5.816, 0.423, 23.481], [7.559, 5.708, 25.44], [7.568, 7.082, 23.967], [4.065, 0.456, 25.436], [2.31, 2.944, 23.683], [9.317, 0.422, 23.477], [2.305, 5.671, 23.485], [9.214, 1.11, 19.628], [5.049, 3.344, 18.229], [9.775, 3.594, 18.885], [8.842, 3.31, 16.25], [0.562, 5.704, 25.445], [2.32, 9.665, 25.068], [7.729, 1.492, 21.782], [9.31, 2.95, 23.675], [1.128, 1.704, 17.555], [6.261, 8.822, 20.166], [1.478, 8.93, 17.189], [2.427, 1.097, 17.978], [9.933, 4.525, 20.093], [7.818, 4.431, 16.317], [9.661, 5.899, 14.586], [7.451, 8.393, 20.993], [2.075, 6.77, 19.473], [9.255, 0.338, 16.52], [7.296, 7.001, 21.647], [8.224, 5.461, 15.215], [7.898, 8.478, 17.787], [6.253, 1.476, 15.242], [9.702, 6.003, 19.732], [7.275, 8.913, 15.554], [9.169, 5.968, 13.089], [2.481, 7.744, 17.203], [0.953, 5.695, 17.492], [8.858, 8.61, 20.369], [3.836, 9.612, 21.308], [2.741, 1.433, 19.484], [5.85, 9.99, 17.34], [2.265, 9.998, 18.049], [3.516, 5.59, 17.708], [2.204, 6.291, 17.934], [6.594, 8.693, 16.936], [0.247, 4.96, 14.781]]}, "structure_after_r2SCAN": {"cell_angstrom": [10.5, 10.5, 31.0], "elements": "Si O Si O O O O O O Si O O Si O O O Si O O O Si O O O Si O O O O O Si O Si Si Si Si Si Si O O O O O Si Si O O O Si O O Si O Si Si O O Si O Si O O O O Si O O O O O Si O O O O Hf O O O O Hf O O Hf O Hf Hf O O O O O Hf O Hf O Hf O Hf Hf Hf O Hf O Hf O Hf O Hf O O Hf O O Hf O Hf O O O O O O Hf Hf Hf Hf O O O O Hf O O O O O O O O O Hf O O O O P P P P P P O O O O O O O O O O O O O O O O O P P O", "tags": "1101011001111011100000001111101011110001110010010010100110011011100100011222211212221212111121121112121222112221121122111211122112222222111122121111111111111111111111111111", "positions_angstrom": [[8.53, 2.807, 11.978], [8.205, 1.881, 13.286], [9.562, 9.841, 6.787], [10.21, 7.88, 12.024], [8.583, 8.67, 6.179], [10.097, 3.19, 12.001], [1.91, 1.786, 12.36], [3.155, 3.699, 8.342], [9.185, 4.072, 6.082], [3.298, 5.355, 11.769], [2.62, 0.24, 10.296], [0.384, -0.143, 11.617], [7.836, 8.229, 9.934], [2.905, 9.26, 8.075], [3.822, 8.442, 10.485], [5.753, 3.198, 10.314], [2.686, 9.242, 9.65], [1.441, 1.63, 7.778], [7.373, 2.01, 6.262], [2.531, 6.176, 7.792], [7.741, 3.559, 6.713], [5.068, 5.57, 8.072], [2.299, 7.861, 5.851], [6.284, 1.317, 8.533], [1.95, 0.278, 11.787], [1.293, 2.926, 10.065], [9.204, 9.105, 9.943], [4.72, 4.704, 12.253], [6.605, -0.137, 13.094], [8.574, 0.166, 7.804], [6.539, 8.914, 12.446], [7.752, 3.458, 8.369], [3.644, 8.289, 12.106], [6.962, 2.511, 9.454], [5.851, 3.602, 11.905], [6.71, 1.347, 13.676], [7.122, 0.737, 7.277], [2.515, 6.272, 6.174], [0.587, 4.054, 7.797], [2.734, 9.575, 12.609], [5.646, 2.32, 12.901], [3.426, 5.572, 10.177], [2.121, 0.061, 5.874], [1.067, 1.28, 6.209], [8.826, 7.067, 12.204], [4.037, 5.784, 5.697], [10.129, 0.573, 5.874], [1.277, 8.502, 9.994], [3.575, 5.255, 8.626], [0.416, 9.106, 7.299], [7.426, 4.04, 12.099], [7.108, 8.424, 6.878], [10.029, 7.108, 15.04], [5.492, 5.781, 6.511], [1.964, 9.177, 6.749], [6.725, 8.998, 10.829], [5.092, 8.307, 12.804], [1.657, 3.068, 8.514], [7.347, 8.009, 8.437], [1.187, 3.092, 11.666], [8.204, 6.82, 10.712], [6.373, 9.893, 6.718], [3.037, 6.815, 12.437], [2.04, 4.395, 12.102], [10.51, 8.969, 10.873], [0.985, 2.749, 5.5], [1.237, 5.369, 5.626], [8.086, 2.069, 10.57], [6.233, 7.219, 6.245], [6.572, 4.59, 6.185], [0.334, 4.105, 6.197], [7.721, 7.944, 12.999], [0.462, 8.135, 18.075], [2.532, 7.756, 23.743], [0.769, 2.822, 25.558], [4.281, 6.642, 24.029], [6.026, 5.235, 23.544], [0.761, 1.0, 21.924], [4.248, 1.221, 21.86], [7.785, 0.015, 25.494], [5.86, 5.082, 17.705], [4.277, 2.826, 25.556], [0.775, 0.013, 25.5], [4.274, 1.391, 24.031], [1.252, 9.035, 15.947], [0.781, 6.639, 24.036], [5.818, 10.062, 21.461], [7.772, 2.825, 25.554], [8.004, 4.868, 17.721], [6.042, 0.825, 19.9], [6.346, 3.233, 20.942], [9.014, 3.629, 21.053], [9.523, 3.975, 25.131], [6.0, 7.091, 17.069], [5.809, 5.162, 21.355], [2.519, -0.022, 23.546], [9.701, -0.187, 21.412], [1.053, 3.996, 20.826], [7.909, 2.138, 20.151], [2.522, 3.974, 25.131], [2.522, -0.082, 21.446], [6.024, 2.506, 23.736], [0.4, 7.321, 20.095], [4.273, 5.266, 25.497], [0.77, 1.388, 24.029], [4.287, 8.074, 25.558], [9.472, 8.592, 16.309], [6.636, 3.844, 16.078], [6.026, 3.976, 25.125], [7.78, 8.075, 25.556], [6.031, 7.758, 23.734], [6.017, 1.215, 17.161], [1.004, 6.647, 21.85], [9.524, 5.235, 23.55], [2.522, 5.33, 21.46], [3.966, 4.058, 20.889], [9.534, 9.227, 25.127], [9.534, 7.756, 23.742], [7.718, 1.733, 18.096], [7.726, 9.082, 22.15], [3.874, 0.976, 17.232], [0.785, 8.071, 25.563], [4.248, 6.352, 21.922], [4.684, 2.376, 20.103], [9.737, 1.589, 17.61], [7.776, 1.391, 24.025], [6.033, 9.224, 25.126], [6.1, 5.616, 19.529], [0.971, 9.206, 20.822], [6.028, -0.018, 23.544], [7.772, 5.267, 25.503], [7.78, 6.642, 24.03], [4.277, 0.015, 25.499], [2.522, 2.503, 23.746], [9.529, -0.019, 23.539], [2.517, 5.23, 23.548], [9.438, 0.71, 19.668], [5.321, 2.971, 18.291], [10.048, 3.198, 18.937], [9.112, 3.012, 16.285], [0.775, 5.264, 25.508], [2.532, 9.224, 25.131], [7.94, 1.061, 21.827], [9.523, 2.509, 23.737], [1.353, 1.264, 17.624], [6.492, 8.412, 20.226], [1.722, 8.535, 17.25], [2.658, 0.681, 18.056], [10.167, 4.114, 20.157], [8.121, 4.164, 16.364], [9.873, 5.668, 14.514], [7.667, 7.978, 21.07], [2.292, 6.375, 19.53], [9.502, 0.016, 16.517], [7.51, 6.588, 21.722], [8.518, 5.204, 15.271], [8.176, 8.166, 17.851], [6.404, 1.264, 15.272], [9.938, 5.593, 19.8], [7.53, 8.552, 15.615], [9.269, 5.772, 13.062], [2.704, 7.335, 17.244], [1.248, 5.229, 17.534], [9.078, 8.187, 20.457], [4.065, 9.205, 21.373], [2.954, 1.025, 19.561], [6.118, 9.648, 17.388], [2.525, 9.58, 18.131], [3.808, 5.243, 17.816], [2.46, 5.888, 17.993], [6.87, 8.351, 17.003], [0.48, 4.739, 14.635]]}, "run_times": ["melt and quench of 2 cells with the learned potential PET-MAD, 64 runs (172 atoms): 2,562 to 6,478 s each on 4 vCPUs (AMD EPYC, Intel Xeon).", "r²SCAN relaxation, 127 runs (172 atoms): 106 to 929 s each on 16 vCPUs (AMD EPYC, Intel Xeon).", "HSE06 single point, 4 runs (172 atoms): 365 to 768 s each on 16 vCPUs (AMD EPYC, Intel Xeon)."]}